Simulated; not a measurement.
{"film": "amorphous In–Ga–Zn oxide (In:Ga:Zn = 1:3:2)", "defect": "one H in an oxygen vacancy", "method": "Plane-wave PAW DFT in VASP 6.6.1, with the potentials In_d, Ga_d_GW, Zn, O and H, at 450 eV, in a periodic amorphous cell of about 72 metal atoms, made self-consistent at the one k-point (¼, ¼, ¼). Each run begins with a rough one in PBEsol, which in a charged cell gives a BRMIX warning, as it starts from neutral atoms. Every run is a single point at a structure that r²SCAN relaxed in our DFT code, in a cell that a learned potential had quenched. A defect's structure is a minimum from a search about one site. It needn't be the lowest there, nor its charge the stable one. The cell has one defect for about 100 O, and a uniform background cancels any charge. Its O are matched to the perfect film's by the least movement, which also names any vacant site, and a distance from the defect is from the nearest of that site and its H. r²SCAN and LAK are meta-GGAs, and HSE06 is a screened hybrid. A shift is a core electron's binding energy, as XPS sees it, less its element's mean in the perfect cell. An initial-state shift has no hole, and is that of the depth of r²SCAN's 1s level, for the metals too. A shift with the hole comes from the cost in total energy of taking an electron from one atom's O 1s, In 3d, Ga 2p or Zn 2p shell and out of the cell, while the valence electrons relax, without spin, and the atoms and the other core electrons are held. That cost less the 1s level's depth is set against its mean over eight O, or two atoms of that metal, drawn at random from the perfect cell, and the difference is added to the initial-state shift. A defect's cell is aligned with the perfect one on the levels of the half of the atoms that lie furthest from the defect. The atoms described are any hydroxyl's O, the nearest metal to any H on metal and, where electrons are trapped, the nearby metal or pair of metals whose spheres gain most s electrons in r²SCAN. Beside an H, those must also match the metals that hold the electrons in our DFT code. If that leaves no O or no metal, the most changed one is added, which is that within 4 Å whose 1s level the defect moves most, up or down. In, Ga and Zn count as bonded to O within 2.65, 2.35 and 2.5 Å, and to H within 2.45, 2.2 and 2.25, and H to O within 1.3.", "film's_making": "The film is modelled by 8 cubic, periodic and stoichiometric cells of 168 atoms, with no surface and no hydrogen of their own. A learned potential cooled each from a melt, at 10 K/ps from 1,900 to 700 K, at no pressure. r²SCAN relaxed the cells to zero pressure, though a cube keeps a shear stress of about 1 GPa, and aged them: it put a vacancy (neutral, and +2) or a proton at each O, or a hydride beside each metal atom, relaxed, undid that and relaxed again, and kept any form that was over 0.04 eV lower with no O–O or metal–metal bond. A wider search can still find lower ones. A sputtered or ALD film isn't made so, and its structure may differ.", "known_errors": "An initial-state shift can have the wrong sign beside a defect: in our first 450 or so defects, r²SCAN's hole added 0.4 to 1.0 eV at a hydroxyl, and took 0.3 to 1.0 eV from a metal with trapped electrons, 0.2 ± 0.1 from a hydride's metal and 0.1 ± 0.2 from an O beside a vacancy. Beside a charged defect that was alone, with no free carriers, the shifts would be roughly 0.2 eV higher for each positive charge and lower for each negative one, which can be 100% of them, and that isn't added. The few drawn atoms leave the zero of the shifts with a hole unsure by about 0.04 eV, or 8% of a shift of 0.5 eV. In five defects' cells, a cutoff of 600 eV or four k-points moved r²SCAN's shifts by at most 0.01 eV, or 2% of their mean size. Between gases, such shifts were within about 5% of those of PySCF with all electrons, though each metal had only two or three gases. No larger cell was tried, and no second code has repeated a film.", "lab_check": "Against hydroxyls' measured O 1s shifts in eight crystalline hydroxides and oxyhydroxides, r²SCAN's were 14% (0.16 eV) off on average, mostly too small, which passes our bar of 25%. LAK's and HSE06's were 12% off. In amorphous InGaZnO₄, ZnGa₂O₄ and ZnAl₂O₄, seven separations of O 1s from a metal's line, less the same in that metal's own oxide, were 92% (0.23 eV) off in r²SCAN, which misses that bar, though the sources themselves scatter by 0.1 to 0.3 eV. The shifts of metal–metal bonds in GaSe and InSe had the right sign and were 33% too small, but are too few for a test. No shift at a vacancy or a hydride was checked.", "series": "XPS shifts: single H atoms in oxygen vacancies in amorphous In–Ga–Zn oxide (In:Ga:Zn = 1:3:2)", "cell": {"name": "cell 1, site 145", "atoms_with_no_defect": "In12 Ga36 Zn24 O96", "side_Å": 12.82, "film's_density_g/cm³": 5.48}, "charge": "−1", "hydrogen_is": "H on metal", "metals_about_the_vacant_site_in_the_perfect_film": "Ga2Zn", "atoms_within_4_Å_of_the_defect_or_described_below,_by_their_numbers_in_this_cell,_xyz_in_Å": "the vacant site: 0.31 0.05 0.26; H 167: 0.00 0.00 0.00; Zn 52: -0.75 -0.88 -1.08; Ga 43: -1.02 0.38 1.66; O 126: 0.71 0.02 2.33; O 134: -2.09 1.33 0.50; Ga 39: 2.48 -0.25 1.77; O 111: 3.08 0.82 0.41; O 78: -1.61 -1.33 2.13; O 136: -0.84 -0.33 -2.93; O 121: -0.22 -2.89 -1.03; Ga 19: -1.29 2.77 -0.35; O 129: -2.51 -1.76 -0.55; O 143: 2.69 -1.88 0.85; O 79: 0.43 3.02 -0.99; In 7: 2.37 2.67 -0.10; In 10: 0.08 -1.88 3.25; O 86: -1.34 1.40 3.27; In 3: 3.47 0.35 4.08", "about_this_form": ["A wider search in r²SCAN has since found a lower form at this site and charge.", "Its H is bonded as at charge +1, and metals nearby trap the two further electrons. Except in Ga-rich films with no In, such forms nearly always lie over their site's form at +1 in HSE06, even with the Fermi level at the conduction edge."], "atoms": [{"line": "O 1s of atom 78", "is": "the most changed O within 4 Å", "neighbours_(and_how_many_O_each_metal_has)": "Ga at 1.87 Å (4 O), Ga at 1.89 Å (6 O), In at 2.11 Å (5 O)", "from_the_defect_Å": 2.99, "in_the_perfect_film": "Ga at 1.86 Å (4 O), Ga at 1.87 Å (5 O), In at 2.15 Å (5 O)", "moved_from_there_Å": 0.34, "initial-state_shift_in_r²SCAN_eV": -0.26, "of_which_the_change_from_the_perfect_film_eV": -0.41, "shift_with_the_hole_eV": {"r²SCAN": -0.14, "LAK": -0.14, "HSE06": -0.14}}, {"line": "Zn 2p of atom 52", "is": "the nearest metal to an H on metal", "neighbours": "O at 1.93, 2.04 and 2.08 Å; H at 1.58 Å; nearest metal Ga at 2.92 Å", "from_the_defect_Å": 1.58, "in_the_perfect_film": "O at 1.92, 1.94, 2.04 and 2.08 Å; nearest metal Ga at 2.90 Å", "moved_from_there_Å": 0.04, "initial-state_shift_in_r²SCAN_eV": 0.35, "of_which_the_change_from_the_perfect_film_eV": 0.29, "shift_with_the_hole_eV": {"r²SCAN": 0.07, "LAK": 0.05, "HSE06": 0.05}}, {"line": "In 3d of atom 3", "is": "a metal with a share of the trapped electrons", "neighbours": "O at 2.06, 2.17, 2.24 and 2.43 Å; nearest metal Ga at 2.57 Å", "from_the_defect_Å": 4.96, "in_the_perfect_film": "O at 2.06, 2.10, 2.12, 2.16 and 2.32 Å; nearest metal Zn at 2.96 Å", "moved_from_there_Å": 0.32, "s_electrons_gained_in_r²SCAN": 0.15, "initial-state_shift_in_r²SCAN_eV": -0.02, "of_which_the_change_from_the_perfect_film_eV": -0.42, "shift_with_the_hole_eV": {"r²SCAN": -0.51, "LAK": -0.5, "HSE06": -0.59}}, {"line": "Ga 2p of atom 39", "is": "a metal with a share of the trapped electrons", "neighbours": "O at 1.83, 1.88 and 1.89 Å; nearest metal In at 2.57 Å", "from_the_defect_Å": 2.67, "in_the_perfect_film": "O at 1.80, 1.82, 1.83 and 1.84 Å; nearest metal Ga at 3.04 Å", "moved_from_there_Å": 1.01, "s_electrons_gained_in_r²SCAN": 0.09, "initial-state_shift_in_r²SCAN_eV": -0.12, "of_which_the_change_from_the_perfect_film_eV": 0.09, "shift_with_the_hole_eV": {"r²SCAN": -0.73, "LAK": -0.8, "HSE06": -0.8}}], "other_atoms_within_4_Å": {"columns": "the atom (and its neighbours), its distance from the defect in Å, its initial-state shift in r²SCAN, and the change in that from the perfect film, in eV", "rows": ["Ga 43 (4 O and 1 H, was 4 O) 1.96 0.02 0.13", "O 126 (InGa2Zn, was In2Ga) 2.12 0.16 -0.03", "O 134 (Ga3) 2.53 -0.04 -0.02", "O 111 (InGaZn) 2.88 -0.37 -0.31", "O 136 (InZn3) 3.07 -0.11 -0.15", "O 121 (Ga2Zn) 3.07 0.11 -0.03", "Ga 19 (4 O) 3.08 -0.05 0.04", "O 129 (Ga3Zn) 3.11 0.03 -0.15", "O 143 (Ga3) 3.12 0.16 -0.20", "O 79 (InGa2) 3.21 -0.06 0.03", "In 7 (6 O) 3.35 -0.67 -0.07", "In 10 (5 O) 3.57 -0.03 -0.13", "O 86 (InGaZn2, was GaZn2) 3.69 -0.42 0.01"]}, "initial-state_shifts_in_r²SCAN_of_the_cell's_95_O": {"mean_change_from_the_perfect_film_of_the_10_within_4_Å_eV": -0.13, "greatest_eV": {"here": 0.85, "at_the_same_sites_in_the_perfect_film": 0.79}, "number_over_+0.8_eV": {"here": 2, "at_the_same_sites_in_the_perfect_film": 0}}, "rough_addition_to_the_shifts_beside_the_defect_if_it_were_alone,_with_no_background_or_free_carriers,_as_a_point_charge_in_the_film's_calculated_static_permittivity_eV": -0.24, "mean_seconds_for_one_hole_on_16_vCPUs,_with_the_last_two_starting_from_r²SCAN's_orbitals": {"the start in PBEsol": 298, "r²SCAN": 572, "LAK": 546, "HSE06": 2810}, "run_times": ["r²SCAN ground state, with core levels and field gradients, in VASP, 2 runs (168 atoms): 764 to 772 s each on 16 vCPUs (AMD EPYC).", "single points with a core hole in r²SCAN, then LAK, then HSE06, in VASP, 4 runs (168 atoms): 2,415 to 7,079 s each on 16 vCPUs (Intel Xeon).", "LAK ground state, with core levels and field gradients, in VASP (168 atoms): 1,101 s on 16 vCPUs (AMD EPYC).", "HSE06 ground state, with core levels and field gradients, in VASP (168 atoms): 3,398 s on 16 vCPUs (AMD EPYC)."]}